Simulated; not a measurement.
{"fragment": "SiH3SiHSiH3", "formula": "Si3H7", "face": "NiSi₂(111)", "about": "Part of a network of reactions for the thermal atomic layer deposition of NiSi2 on itself. The slab was cut from the crystal at rev-vdW-DF2's lattice (a = 5.437 Å), and is 10.9 Å thick, with its lowest 50% of atoms held and Si outermost. In rev-vdW-DF2 it had the lowest surface energy of 18 endings of 9 low-index faces that aren't polar, each in its smallest cell, at chemical potentials midway between those of the film's equilibria with its two neighbouring solids. In rev-vdW-DF2's tests of this slab with Cl, CO and an adatom, a finer k-mesh than the energies' moved an energy of adsorption by up to 0.02 eV (2.5%), a wider cell (where the site was the same) by 0.009 eV (1.1%), and more held layers by 0.01 eV (1.2%), where the percentages are of those energies' mean size.", "method": "Plane-wave PAW DFT. rev-vdW-DF2 made the structures and vibrations, from starts that learned potentials proposed, and r²SCAN+rVV10, optB88-vdW and RPBE are single points on those structures. optB88-vdW is close kin to rev-vdW-DF2, so their agreement shows little, and RPBE has no dispersion, so it binds large fragments too weakly. A star marks what is adsorbed. Each fragment is alone in its cell on a clean face, where a film that grows is crowded and rough. Energies are electronic, with no zero-point energy unless they say so. The slab is Ni36Si72, with its lowest 54 atoms held, in a cell of 1.15 nm² by 30 Å, with a dipole correction. Its k-mesh is 2×2 shifted for structures and 3×3 shifted for energies, which are extrapolated from a Gaussian smearing of 0.2 eV. Each energy had a search for lower electronic states. rev-vdW-DF2's also tested for a magnet, and the other methods have spin only where it found one. Free molecules and solids were relaxed in rev-vdW-DF2 too, in cells and meshes of their own, and each method has one cutoff for them and the slab. Atoms count as bonded within 1.22 times the sum of their covalent radii plus 0.1 Å, and hollows of different stacking aren't told apart. Wavenumbers are with the slab held still, so by the reduced mass the stretch of a bond to one of its atoms is too low, by up to about half where that atom is much the lighter.", "search": "The learned potential PET-MAD relaxed 112 starts, which were made by docking it at random sites. It then tried 64 changes to the lowest. Another learned potential relaxed 144 more starts. DFT relaxed 4 of the proposed structures.", "known_errors": ["Against 9 binding energies of H, O and small molecules on Ru, Rh and Ir, derived from measurements, the mean absolute error was 0.33 eV (29% of the mean size) in rev-vdW-DF2, 0.49 (43%) in r²SCAN+rVV10, 0.33 (29%) in optB88-vdW and 0.29 (25%) in RPBE. In rev-vdW-DF2, all of them were too strong. RPBE's error is mostly that of NH₃ and two alkanes, which it binds too weakly or not at all. In rev-vdW-DF2, 7 differences between them of over 0.2 eV (0.61 on average) were 25% off, and 100% had the right sign. So rev-vdW-DF2 missed our pass mark (0.2 eV and 25%, with differences under 50% off and 85% right in sign). Trends between faces are barely tested. No measured case had a halogen, a precursor or a large ligand, or was on Mo or a compound.", "A random 75 early fragments were searched again, about three times as hard and from another seed. In rev-vdW-DF2 that found a state over 0.1 eV lower (3% of a mean formation energy) in 6 of them, by at most 0.8 eV. The larger ones among them had had about 50 to 65 starts on PET-MAD, where later ones have 112."], "first_starts_that_became_something_else_on_PET-MAD": {"SiH3SiHSiH2* + H*": 1}, "formation_energy_eV": {"reaction": "3 SiH4(g) → SiH3SiHSiH3* + 2.5 H2(g)", "rev-vdW-DF2": -0.85, "r²SCAN+rVV10": -0.9, "optB88-vdW": -0.89, "RPBE": -0.02, "range": "0.88 eV, 132% of their mean size (0.05 eV without RPBE)", "signs": "too near zero to tell"}, "in_rev-vdW-DF2": {"bonded": "Si to 1 Si", "bonds_to_the_slab_Å": {"Si5–Si(s)": [2.35]}, "own_bonds_Å": {"Si1–H2": 1.5, "Si1–H3": 1.5, "Si1–H4": 1.5, "Si1–Si5": 2.35, "Si5–H6": 1.51, "Si5–Si7": 2.35, "Si7–H8": 1.5, "Si7–H9": 1.5, "Si7–H10": 1.5}, "bader_charge_e": 0.05, "bader_charges_e": {"Si1": 1.95, "Si5": 0.65, "Si7": 1.95}, "work_function_eV": {"clean": 4.74, "with_it": 4.65}, "largest_move_of_a_slab_atom_Å": 0.04, "wavenumbers_cm-1": "29 38 49 89 95 103 115 124 240 387 408 419 475 478 527 631 656 818 843 896 904 905 910 2078 2124 2132 2141 2143 2145 2148", "poses_and_their_eV_above_it_on_the_structures_mesh": [["Si to 1 Si", 0.0], ["Si to 1 Ni and 2 Si", 0.44]], "structure_Å": "Si1 0.00 0.00 3.38; H2 -1.32 0.46 2.86; H3 0.12 -1.47 3.15; H4 0.05 0.26 4.86; Si5 1.79 1.13 2.36; H6 1.66 2.60 2.64; Si7 3.78 0.35 3.36; H8 4.09 -1.03 2.87; H9 4.94 1.25 3.07; H10 3.58 0.29 4.84; Si(s) 1.81 0.93 0.02"}, "run_times": ["a search for a fragment's poses with the learned potential PET-MAD (118 atoms): 644 s on 16 vCPUs (AMD EPYC).", "relaxations with a learned potential, and not DFT (118 atoms): 19 s on one shared H100.", "rev-vdW-DF2 relaxation of a slab, 5 runs (108 to 118 atoms): 33 to 238 s each on 16 vCPUs (AMD EPYC).", "rev-vdW-DF2 single point on a slab, with a search for lower electronic states, 3 runs (108 to 118 atoms): 26 to 335 s each on 16 vCPUs (AMD EPYC).", "r²SCAN+rVV10 single point on a slab, with a search for lower electronic states, 2 runs (108 to 118 atoms): 154 to 242 s each on 16 vCPUs (AMD EPYC).", "optB88-vdW single point on a slab, with a search for lower electronic states, 2 runs (108 to 118 atoms): 47 to 60 s each on 16 vCPUs (AMD EPYC).", "RPBE single point on a slab, with a search for lower electronic states, 2 runs (108 to 118 atoms): 34 to 67 s each on 16 vCPUs (AMD EPYC).", "rev-vdW-DF2 force constants of an adsorbate by finite differences in the DFT code, 2 runs (118 atoms): 367 to 746 s each on 16 vCPUs (AMD EPYC)."]}